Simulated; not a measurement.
{"material": "amorphous SiO₂/largely crystalline HfO₂ with an oxide layer of 50% Be and 50% Ra", "family": "dipole layers between amorphous silica and largely crystalline hafnia", "design": {"dopant": "Ra", "codopant": "Be", "share": 50}, "added_cations_1e14_per_cm2": {"Be": 3.63, "Ra": 3.63}, "method": "Learned potentials made this structure. NEP89 quenched the two films, and PET-MAD relaxed them, and then, with every mass set to 25 u, melted the middle of the stack at 5000 K, held it at 3200 K for 4.5 ps, cooled it to 1400 K in 9 ps and then to 100 K, and relaxed it. r²SCAN at 500 eV (PAW, Γ point, dipole correction) then relaxed it for up to 12 steps, towards 0.12 eV/Å. Atoms tagged 0 stayed where the potentials put them, and those tagged 2 moved as one body. The undoped stacks' and crystalline oxides' values were calculated beforehand in the DFT code, with the same PAW files. A threshold shift is the vacuum step of a blank, which is the same stack with a layer of HfO₂, less this stack's.", "check_against_measurements": "This method missed its check: for six elements, differences between mean shifts were 0.32 V off, where 0.25 was allowed and predicting no change gives 0.44. That supports a large change's direction, and not its size. The other quantities are unchecked. No measured shift was compared for Be. No measured shift was compared for Ra.", "limits": "There is no silicon channel, gate metal or fixed charge, and the layer was put at the interface by hand. The potentials have no explicit long-range electrostatics. PET-MAD's energies favour large dipoles more than r²SCAN's do, so it probably exaggerates differences between layers. The slab's free faces can set its gap. The melt's height is fixed by an assumed volume for each oxide, which the added thickness mostly repeats.", "note": "This is one small glass. Its step scatters from glass to glass by 0.6 to 1.2 V, depending on the layer, so only the mean of many is a prediction. A state's shares are as the DFT code divides it among the atoms, and another division would give other shares.", "zero_of_the_shifts": "The blank only adds HfO₂ to HfO₂, which should shift nothing, yet its vacuum step lies 0.26 ± 0.05 V from that of the stack with no layer, for an unknown cause. So the zero of these shifts is unsure by about that much, and those from the blank were mostly more negative than the measured ones.", "threshold_shift_of_all_cells_V": {"mean": -0.628, "standard_error": 0.077, "cells": 128, "mean_from_the_stack_with_no_layer": -0.363}, "r2SCAN": {"vacuum_step_hafnia_less_silica_eV": -1.15, "slab_gap_eV": 4.213, "highest_filled_state_shares": {"O": 0.92, "Si": 0.0, "Hf": 0.06, "Be": 0.01, "Ra": 0.02}, "lowest_empty_state_shares": {"O": 0.52, "Si": 0.06, "Hf": 0.03, "Be": 0.05, "Ra": 0.34}, "threshold_shift_V": -0.853, "largest_force_left_eV_per_angstrom": 0.088, "dopants": {"Be": {"effective_coordination_number": 3.03, "oxygen_bond_angstrom": 1.577, "share_of_its_oxygens_on_Si": 0.67, "share_of_its_oxygens_on_Hf": 0.33}, "Ra": {"effective_coordination_number": 5.5, "oxygen_bond_angstrom": 2.816, "share_of_its_oxygens_on_Si": 0.55, "share_of_its_oxygens_on_Hf": 0.55}}, "Si_O_Si_bridges": 42, "oxygens_on_one_Si": 12, "O_O_bonds": 0}, "structure_from_the_learned_potentials": {"cell_angstrom": [10.5, 10.5, 30.0], "elements": "O O Si O Si Si Si O O O O Si O O O O O O O Si O Si O Si O Si Si O O Si O Si O O O O O Si O O Si O Si Si O O Si O O O O Si Si O O O Si O Si O O O O O O O O Si O Si Si O Hf O O Hf O Hf O O Hf O Hf O O O O O Hf Hf O O Hf O O O O Hf O O Hf O O O O O O O Hf Hf O O O O Hf O Hf O Hf Hf O O Hf Hf Hf O O Hf O O Hf O Hf O O O O Hf O Hf O O O O Be Ra Ra Be O Be Be O O Ra Ra O O O O O", "tags": "0111000110110110100101010110110110111100010001011111101100011000100111012211111112222121122112112121121111221221212222211222112122222111221121211111111111111111", "positions_angstrom": [[1.367, 3.552, 9.431], [0.662, 4.511, 11.812], [6.877, 4.801, 10.008], [5.93, 5.339, 11.203], [2.68, 0.043, 7.636], [1.785, 3.06, 7.935], [7.221, 2.867, 6.32], [4.661, 8.063, 13.587], [8.866, 8.683, 11.032], [1.906, 1.447, 7.868], [2.654, 9.821, 12.78], [4.14, 9.255, 12.562], [5.672, 4.278, 9.023], [4.569, 5.274, 13.388], [5.092, 0.082, 12.837], [3.459, 10.0, 8.982], [1.255, 1.994, 11.339], [0.466, 3.497, 7.01], [2.461, 7.602, 8.962], [10.37, 4.568, 13.239], [6.526, 1.433, 5.919], [3.907, 6.627, 13.971], [8.234, 2.994, 7.672], [8.204, 10.11, 10.618], [9.153, 5.465, 6.942], [8.102, 3.123, 12.232], [7.874, 1.199, 15.837], [6.089, 9.77, 7.153], [7.463, 0.039, 11.978], [6.57, 0.71, 13.1], [8.081, 5.749, 9.261], [10.451, 8.882, 11.172], [9.289, 0.797, 10.254], [5.876, 3.805, 6.533], [9.401, 2.036, 12.464], [6.75, 3.828, 18.852], [7.755, 3.547, 10.725], [1.757, 3.564, 11.01], [10.291, 7.312, 8.255], [7.688, 7.738, 7.73], [4.943, 3.433, 7.844], [0.17, 10.221, 12.08], [8.811, 6.591, 8.063], [9.366, 3.856, 6.79], [3.839, 0.305, 6.488], [4.05, 8.558, 11.108], [5.399, 0.698, 6.885], [3.271, 3.962, 11.413], [0.603, 7.551, 11.742], [6.774, 2.357, 12.917], [3.739, 6.549, 15.57], [0.985, 7.237, 13.265], [6.904, 3.936, 17.181], [5.242, 8.067, 8.943], [8.738, 4.368, 13.054], [5.44, 4.58, 16.886], [3.756, 8.474, 9.514], [8.5, 3.417, 5.4], [6.584, 8.789, 8.32], [2.884, 9.743, 15.299], [0.032, 6.079, 13.884], [1.533, 9.385, 7.34], [3.312, 3.668, 7.633], [7.314, 9.8, 9.369], [6.912, 0.442, 14.675], [0.505, 9.265, 9.732], [5.182, 1.82, 8.075], [10.376, 1.18, 11.419], [9.17, 1.79, 15.125], [1.798, 10.014, 14.15], [1.046, 8.33, 8.518], [2.482, 6.717, 13.23], [8.433, 9.657, 23.065], [4.935, 0.593, 24.592], [6.65, 9.195, 18.893], [1.435, 0.133, 19.311], [10.103, 6.563, 18.845], [4.975, 5.311, 19.119], [6.726, 6.442, 18.87], [4.953, 9.349, 20.899], [10.16, 2.687, 20.522], [10.18, 5.525, 22.784], [1.428, 4.406, 23.069], [3.183, 0.269, 22.781], [3.181, 5.517, 22.774], [8.416, 9.36, 20.87], [10.183, 0.274, 22.773], [10.25, 4.025, 18.943], [1.384, 5.297, 19.127], [6.683, 6.993, 24.166], [1.431, 0.591, 24.594], [3.113, 9.298, 19.038], [4.843, 0.169, 19.201], [1.428, 3.034, 24.543], [1.646, 5.641, 17.114], [1.417, 4.139, 20.921], [4.928, 3.035, 24.547], [8.486, 5.365, 19.218], [3.18, 2.991, 22.587], [8.232, 0.136, 16.986], [6.645, 2.599, 20.53], [8.43, 5.845, 24.6], [8.418, 1.558, 20.715], [1.574, 0.105, 17.279], [1.562, 6.855, 20.387], [3.128, 1.373, 19.019], [10.181, 8.248, 22.586], [6.682, 8.246, 22.582], [6.677, 7.922, 20.455], [10.182, 6.995, 24.171], [4.932, 5.844, 24.588], [4.894, 6.782, 20.592], [10.183, 2.998, 22.586], [8.424, 4.122, 20.872], [3.183, 6.99, 24.162], [3.182, 8.243, 22.578], [10.183, 1.742, 24.167], [6.684, 0.274, 22.775], [6.683, 1.74, 24.171], [3.156, 2.764, 20.496], [1.388, 1.617, 20.766], [8.433, 0.592, 24.593], [1.432, 9.657, 23.065], [3.182, 1.74, 24.171], [10.168, 7.972, 20.482], [4.997, 4.125, 20.845], [8.431, 8.287, 24.539], [3.254, 7.993, 20.486], [4.931, 8.285, 24.536], [8.434, 3.033, 24.541], [4.931, 4.402, 23.068], [6.683, 5.521, 22.777], [8.432, 4.409, 23.071], [1.381, 9.324, 20.955], [10.134, 1.309, 18.921], [8.438, 6.838, 20.702], [1.434, 8.285, 24.537], [4.933, 9.656, 23.065], [4.886, 1.598, 20.767], [8.372, 0.123, 19.179], [1.434, 5.844, 24.595], [10.151, 9.28, 18.95], [6.677, 2.995, 22.59], [8.22, 4.851, 17.118], [10.317, 1.936, 14.059], [0.593, 2.604, 16.792], [5.802, 8.362, 16.495], [3.047, 6.242, 16.942], [1.001, 0.89, 14.318], [3.015, 10.319, 16.724], [4.577, 4.86, 11.795], [0.812, 8.611, 14.145], [3.156, 4.157, 18.963], [0.2, 8.048, 16.705], [4.313, 3.175, 14.934], [6.974, 2.514, 16.346], [3.724, 6.682, 18.273], [4.516, 0.022, 17.162], [0.468, 3.424, 14.197], [6.624, 1.21, 18.99]]}, "structure_after_r2SCAN": {"cell_angstrom": [10.5, 10.5, 30.0], "elements": "O O Si O Si Si Si O O O O Si O O O O O O O Si O Si O Si O Si Si O O Si O Si O O O O O Si O O Si O Si Si O O Si O O O O Si Si O O O Si O Si O O O O O O O O Si O Si Si O Hf O O Hf O Hf O O Hf O Hf O O O O O Hf Hf O O Hf O O O O Hf O O Hf O O O O O O O Hf Hf O O O O Hf O Hf O Hf Hf O O Hf Hf Hf O O Hf O O Hf O Hf O O O O Hf O Hf O O O O Be Ra Ra Be O Be Be O O Ra Ra O O O O O", "tags": "0111000110110110100101010110110110111100010001011111101100011000100111012211111112222121122112112121121111221221212222211222112122222111221121211111111111111111", "positions_angstrom": [[1.367, 3.552, 9.431], [0.634, 4.476, 11.821], [6.867, 4.813, 10.024], [5.907, 5.357, 11.198], [2.68, 0.043, 7.636], [1.785, 3.06, 7.935], [7.221, 2.867, 6.32], [4.626, 8.039, 13.622], [8.844, 8.694, 11.029], [1.906, 1.447, 7.868], [2.659, 9.814, 12.978], [4.11, 9.241, 12.613], [5.672, 4.278, 9.023], [4.53, 5.26, 13.375], [5.07, 0.069, 12.858], [3.459, 10.0, 8.982], [1.225, 1.989, 11.34], [0.466, 3.497, 7.01], [2.461, 7.602, 8.962], [10.339, 4.533, 13.249], [6.526, 1.433, 5.919], [3.842, 6.591, 13.959], [8.234, 2.994, 7.672], [8.168, 10.121, 10.652], [9.153, 5.465, 6.942], [8.075, 3.126, 12.235], [7.746, 1.327, 15.937], [6.089, 9.77, 7.153], [7.443, 0.024, 12.037], [6.526, 0.743, 13.129], [8.081, 5.749, 9.261], [10.431, 8.888, 11.176], [9.258, 0.8, 10.287], [5.876, 3.805, 6.533], [9.35, 2.033, 12.483], [6.586, 4.08, 19.005], [7.742, 3.558, 10.721], [1.744, 3.554, 11.021], [10.291, 7.312, 8.255], [7.688, 7.738, 7.73], [4.943, 3.433, 7.844], [0.166, 10.217, 12.082], [8.811, 6.591, 8.063], [9.366, 3.856, 6.79], [3.839, 0.305, 6.488], [3.984, 8.608, 11.122], [5.399, 0.698, 6.885], [3.257, 3.961, 11.386], [0.544, 7.552, 11.763], [6.731, 2.375, 12.889], [3.578, 6.483, 15.531], [0.943, 7.216, 13.284], [6.77, 4.097, 17.336], [5.242, 8.067, 8.943], [8.701, 4.373, 13.055], [5.302, 4.691, 17.013], [3.756, 8.474, 9.514], [8.5, 3.417, 5.4], [6.584, 8.789, 8.32], [2.634, 9.665, 15.588], [0.015, 6.038, 13.882], [1.533, 9.385, 7.34], [3.312, 3.668, 7.633], [7.314, 9.8, 9.369], [6.792, 0.586, 14.741], [0.505, 9.265, 9.732], [5.182, 1.82, 8.075], [10.343, 1.186, 11.463], [9.076, 1.833, 15.228], [1.71, 9.948, 14.292], [1.046, 8.33, 8.518], [2.452, 6.74, 13.156], [8.18, 9.946, 23.222], [4.682, 0.882, 24.75], [6.355, 9.484, 19.041], [1.17, 0.466, 19.421], [9.855, 6.88, 18.995], [4.765, 5.601, 19.16], [6.526, 6.718, 19.008], [4.694, 9.664, 21.067], [9.903, 2.977, 20.666], [9.927, 5.814, 22.941], [1.175, 4.695, 23.226], [2.93, 0.558, 22.938], [2.928, 5.806, 22.932], [8.15, 9.65, 21.01], [9.93, 0.563, 22.93], [10.025, 4.331, 19.122], [1.112, 5.628, 19.263], [6.43, 7.282, 24.323], [1.178, 0.88, 24.751], [2.876, 9.606, 19.159], [4.586, 0.49, 19.309], [1.175, 3.322, 24.701], [1.432, 5.982, 17.275], [1.176, 4.462, 21.086], [4.674, 3.324, 24.704], [8.259, 5.643, 19.378], [2.927, 3.28, 22.744], [7.996, 0.278, 17.122], [6.389, 2.885, 20.689], [8.177, 6.134, 24.757], [8.164, 1.84, 20.866], [1.335, 0.441, 17.398], [1.35, 7.192, 20.481], [2.87, 1.727, 19.15], [9.928, 8.537, 22.744], [6.428, 8.535, 22.74], [6.416, 8.208, 20.578], [9.929, 7.284, 24.329], [4.679, 6.132, 24.746], [4.591, 7.102, 20.614], [9.93, 3.287, 22.743], [8.182, 4.418, 21.045], [2.93, 7.279, 24.319], [2.929, 8.532, 22.736], [9.93, 2.03, 24.324], [6.43, 0.563, 22.933], [6.43, 2.028, 24.328], [2.913, 3.102, 20.636], [1.138, 1.931, 20.899], [8.18, 0.881, 24.75], [1.179, 9.946, 23.222], [2.929, 2.029, 24.329], [9.918, 8.276, 20.619], [4.775, 4.425, 20.977], [8.178, 8.576, 24.696], [3.003, 8.366, 20.673], [4.678, 8.574, 24.694], [8.181, 3.322, 24.698], [4.678, 4.691, 23.226], [6.43, 5.81, 22.934], [8.179, 4.698, 23.228], [1.143, 9.652, 21.105], [9.868, 1.627, 19.048], [8.193, 7.135, 20.852], [1.181, 8.574, 24.695], [4.68, 9.945, 23.222], [4.626, 1.89, 20.898], [8.115, 0.407, 19.319], [1.181, 6.133, 24.752], [9.914, 9.593, 19.118], [6.424, 3.284, 22.747], [8.085, 5.008, 17.268], [10.278, 1.91, 14.22], [0.379, 3.031, 16.915], [5.402, 8.591, 16.6], [2.872, 6.408, 16.926], [0.874, 0.802, 14.384], [2.749, 10.553, 16.883], [4.551, 4.856, 11.814], [0.744, 8.553, 14.201], [2.908, 4.528, 19.129], [-0.07, 8.446, 16.826], [4.433, 3.159, 15.075], [6.89, 2.678, 16.457], [3.721, 6.93, 18.099], [4.228, 0.399, 17.262], [0.408, 3.398, 14.23], [6.378, 1.511, 19.125]]}, "run_times": ["melt and quench of 2 cells with the learned potential PET-MAD, 64 runs (160 atoms): 2,158 to 6,108 s each on 4 vCPUs (AMD EPYC, Intel Xeon).", "r²SCAN relaxation, 128 runs (160 atoms): 242 to 1,417 s each on 16 vCPUs (AMD EPYC, Intel Xeon).", "HSE06 single point, 4 runs (160 atoms): 644 to 973 s each on 16 vCPUs (AMD EPYC, Intel Xeon)."]}